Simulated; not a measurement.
{"formula": "La6CoIn2C", "space_group": "R-3", "property": "plasma frequency and Fermi velocity", "method": {"name": "r²SCAN", "program": "The DFT code and BoltzTraP2 26.3.1", "known_error": "In our tests on 28 metals, its plasma frequencies missed the measured ones by 13% in the median and were mostly too high, most of all in the magnets Fe and FeSn, at 1.7 and 2.6 times the measured."}, "notes": ["BoltzTraP2 interpolated the bands from 2920 irreducible k-points. The sums over the Fermi surface are at 300 K, without spin–orbit coupling. The plasma frequency is Drude's, unscreened. All electrons are taken to have one mean free path λ, which isn't calculated. Correlations that make electrons heavier are left out.", "The remaining notes are on the crystal's structure and ground state.", "r²SCAN puts the magnetic metals Cr, Fe and Co too low in energy beside many of their compounds, so one that has been made can seem unstable, most of all where that element is among its competing phases."], "structure": {"cell": {"a": 7.517, "c": 18.204}, "sites": [["La", "18f", 0.0082, 0.4564, 0.2479], ["Co", "3a", 0, 0, 0], ["In", "6c", 0, 0, 0.2513], ["C", "3b", 0, 0, 0.5]], "relaxed_in": "r²SCAN", "starting_structure": "a calculated one from the Alexandria database"}, "values": {"plasma_frequency_eV": 2.27, "rms_fermi_velocity_1e5_m_per_s": 2.8, "resistivity_times_mean_free_path_1e-16_ohm_m2": 28.3, "lowest_plasma_frequency_eV": 2.16, "highest_plasma_frequency_eV": 2.32, "resistivity_times_mean_free_path_along_best_axis_1e-16_ohm_m2": 27.6, "resistivity_times_mean_free_path_along_worst_axis_1e-16_ohm_m2": 29.9}, "ground_state": {"method": "r²SCAN", "program": "dft", "energy_above_hull_meV_per_atom": 83, "magnetic_order": "none"}, "notes_on_the_results": {"notes": ["The plasma frequency is 2.32 eV in the ab plane and 2.16 along c, with a root mean square of 2.27. On their own k-mesh, these sums have 0.75 states per eV and atom at the Fermi level.", "The resistivity times λ is 27.6 × 10⁻¹⁶ Ω m² in the ab plane and 29.9 along c, with a harmonic mean of 28.3.", "The remaining notes are on the crystal's structure and ground state.", "The crystal's relaxation began in space group P-1 with 10 atoms in the primitive cell, and ended within 0.03 Å of the higher symmetry of space group R-3."]}, "run_times": {"this_property": ["r²SCAN single point with band energies, 8 runs (10 atoms, 210 k-points): from 33 s (bands at 128 k-points) to 77 s (bands at 1,460 k-points) on 16 vCPUs (AMD EPYC), summing to 6.4 min.", "BoltzTraP2, band interpolation and Boltzmann transport, 4 runs (10 atoms): from 4 s (8 bands, 128 irreducible k-points) to 50 s (9 bands, 2,920 irreducible k-points) on 4 vCPUs (AMD EPYC), summing to 64 s.", "Together these used 1.8 vCPU-hours."]}}